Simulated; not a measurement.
{"capacitor": "A film of wurtzite AlN (0001), 8 cation planes thick, at the polar bulk's lattice, between Ta(110) electrodes", "model": "It's a periodic stack at 0 K, which starts as one domain with abrupt, coherent interfaces, though the search may move their outermost anions. One slab of the electrode joins the film's top to the next image's bottom, which shorts the capacitor. The cell's area is 66.6 Å², each plane has 8 of the film's cations, and the electrodes are strained onto it. Unless a change is named, the film starts stoichiometric, in whole bilayers. Polarisation is counted from the flat, layered form's, so it points to the metal-polar face.", "method": "Plane-wave PAW DFT in VASP 6.6.1 at 520 eV, with 3 irreducible k-points, Gaussian smearing of 0.15 eV and no spin. For each face the learned potential PET-MAD proposed structures, from a basin-hopping search of the registry and the outermost atoms' places, at one orientation of the electrode. Where it found several low ones, they were ranked by three DFT steps each, in a film of 6 cation planes whose middle was held as in the bulk. The whole stack's atoms and its third cell vector were then relaxed in r²SCAN+rVV10, with PET-MAD proposing the steps. Every other method is a single point on that structure. A barrier is the distance from the Fermi level to the film's band edge, extrapolated to its outermost cations along the straight line of the electrostatic potential at its middle's atoms, whose slope is the field. In a polar (001) fluorite that line is fitted with a tail from each face, which falls to 31% a plane, so its field is the one that the middle would have without the faces' distortions. r²SCAN+rVV10's edges are those of a crystal that repeats the film's middle, on a Γ-centred mesh and without spin–orbit coupling. Each other method's edges are those, moved by its difference from r²SCAN+rVV10 in the bulk. r²SCAN+rVV10, PBEsol, LDA and RPBE, whose gaps are too small, are each self-consistent in the whole stack, as is TASK, whose gap is wider. The values with HSE06's edges keep r²SCAN+rVV10's potential and Fermi level in the stack. The polarisation is the Berry phase of the crystal that repeats the middle, and the displacement field adds the electrons' response to the film's field, by PBEsol's optical permittivity. A layer's offset is null where it lacks a fifth or more of the bulk's anions. A contact is a pair within 1.2 times the sum of its covalent radii, and isn't a bond where anions lie between two metals.", "known_errors": "These ideal interfaces miss our marks against measured ones, which are rough, oxidised and full of defects. Our 52 barriers with HSE06's edges are a mean of 0.6 eV (28%) off, counting three that we couldn't calculate as wholly wrong, and their changes between electrodes 0.47 eV (94%), with 71% of signs right. In GaN the Fermi level always came out too near the valence band, by up to 1.2 eV. In our own tests, HSE06 in the whole stack differed from its edges alone by a mean of 0.15 eV, and by up to 0.7 (25%). An electrode twice as thick moved two stacks' barriers by up to 0.07 eV (3%), and Quantum ESPRESSO matched VASP's PBEsol barriers to a mean of 0.01 eV (under 1%). The barriers' changes on switching also miss our mark. Eight are a mean of 0.7 eV (130%) from measured ones, which is worse than guessing no change. SrRuO₃'s screening length on BaTiO₃ is 2.1 and 3.4 times two measured ones. An electrode twice as thick moved two stacks' changes by 0.05 eV (14 and 10%). Faces of nearly the same energy can have very different barriers, and the search can miss a lower one. Between HfO₂, Hf₀.₅Zr₀.₅O₂ and ZrO₂ on one electrode, beyond the usual shift between those films, 30% of the barriers differed by over 0.25 eV (14% of their mean), and the worst by 2.5 eV, which can reverse the change on switching. So such a difference may come from the face that was found, and not from the film or electrode.", "numerical_checks": "The relaxation took 8 DFT points, and left a largest force of 0.017 eV/Å. A single point with spin ended with no moment over 0.05 µB. A finer k-mesh moves PBEsol's barriers by up to 0.018 eV (0.4% of its gap), and the voltage across the film from 0.538 to 0.563 V (by 4%).", "the_film's_bulk": {"lattice": "stress-free", "atoms_in_its_cell": 4, "that_cell's_r²SCAN+rVV10_edges_A": [3.101, 3.101, 4.968], "angles_deg": [90.0, 90.0, 120.0], "gaps_eV": {"r²SCAN+rVV10": 4.93, "PBEsol": 4.22, "LDA": 4.32, "RPBE": 4.34, "TASK": 6.01, "HSE06": 5.67}, "the_polar_phase's_r²SCAN+rVV10_polarisation_across_the_film_uC_per_cm2": 135.2, "its_PBEsol_optical_permittivity": 4.7}, "the_electrodes": {"crystal": "bcc Ta", "face": "Ta(110)", "r²SCAN+rVV10_bulk_a_b_c_A": [3.295, 3.295, 3.295], "principal_strains_to_fit_the_film_percent": [0.2, -3.7], "atomic_planes": 5, "atoms_in_its_first_plane": {"Ta": 9}}, "on_switching": {"about": "The downward state is the upward one inverted. Each polarity has its own lowest interfaces, so these include any change in their bonding or registry, which a real electrode may not follow. The effective screening length is ε₀ times the barrier's change over the displacement field's, and is negative where that bonding outweighs the imperfect screening.", "either_electrode": {"electron_barrier_with_the_polarisation_pointing_away_less_towards_it_eV": {"r²SCAN+rVV10": -0.67, "PBEsol": -0.54, "LDA": -0.51, "RPBE": -0.58, "TASK": -0.8, "the_methods_agree_in_sign": "yes", "PBEsol_on_a_finer_k-mesh": -0.56}, "r²SCAN+rVV10_effective_screening_length_A": -0.021}}, "polarised_upwards": {"outcome": "It stays polar, with 101% of the bulk's polarisation across its middle.", "between_the_outermost_cation_planes_A": 17.46, "barriers_at_the_bottom_and_top_eV": {"HSE06's edges on r²SCAN+rVV10's line-up": {"for_electrons": [2.16, 2.83], "for_holes": [3.53, 2.86]}, "r²SCAN+rVV10": {"for_electrons": [2.07, 2.73], "for_holes": [2.88, 2.21]}, "PBEsol": {"for_electrons": [1.71, 2.25], "for_holes": [2.53, 1.99]}, "LDA": {"for_electrons": [1.83, 2.34], "for_holes": [2.51, 2.0]}, "RPBE": {"for_electrons": [1.76, 2.34], "for_holes": [2.6, 2.01]}, "TASK": {"for_electrons": [2.71, 3.51], "for_holes": [3.32, 2.52]}, "PBEsol_on_a_finer_k-mesh": {"for_electrons": [1.69, 2.26], "for_holes": [2.55, 1.98]}}, "upward_field_in_the_film_MV_per_cm": {"r²SCAN+rVV10": 3.8, "PBEsol": 3.1, "LDA": 2.9, "RPBE": 3.3, "TASK": 4.6}, "r²SCAN+rVV10_in_the_middle": {"upward_polarisation_of_its_structure_at_no_field_uC_per_cm2": 137.1, "upward_displacement_field_uC_per_cm2": 138.7, "strain_across_the_film_percent": 0.2}, "r²SCAN+rVV10_cation_planes_from_the_bottom": {"height_A": [0.0, 2.49, 4.98, 7.47, 9.95, 12.44, 14.93, 17.46], "cations'_offset_above_their_layer's_anions_A": [0.59, 0.6, 0.6, 0.6, 0.6, 0.6, 0.6, 0.63], "that_offset_in_the_bulk_A": [0.59, 0.59, 0.59, 0.59, 0.59, 0.59, 0.59, 0.59], "states_at_the_Fermi_level_per_eV_and_cation": [0.013, 0.00085, 9.2e-05, 1.5e-05, 5e-05, 0.00038, 0.0035, 0.019], "cations'_mean_Bader_charge_e": [2.39, 2.4, 2.4, 2.4, 2.4, 2.4, 2.39, 1.89]}, "r²SCAN+rVV10_interfaces": {"bottom": {"outermost_cations_to_the_electrode's_first_plane_A": 2.66, "that_plane's_buckling_A": 0.24, "outermost_non-metals'_heights_beyond_those_cations_A": {"N": [0.5, 0.5, 0.52, 0.57, 0.59, 0.66, 0.67, 0.72]}, "contacts_from_the_film_to_the_electrode": [{"pair": "N–Ta", "per_nm2": 18.0, "shortest_and_mean_A": [2.08, 2.35]}, {"pair": "Al–Ta", "per_nm2": 34.5, "shortest_and_mean_A": [2.84, 3.16]}], "Bader_charge_of_the_electrode's_nearer_half_e_per_nm2": 5.19, "outermost_non-metals'_mean_Bader_charges_e": {"N": -2.24}, "search": "Of 192 structures relaxed on PET-MAD, no other was distinct and low enough to try in DFT."}, "top": {"outermost_cations_to_the_electrode's_first_plane_A": 2.52, "that_plane's_buckling_A": 0.28, "outermost_non-metals'_heights_beyond_those_cations_A": {"N": [-0.65, -0.65, -0.64, -0.63, -0.63, -0.63, -0.62, -0.62]}, "contacts_from_the_film_to_the_electrode": [{"pair": "Al–Ta", "per_nm2": 36.0, "shortest_and_mean_A": [2.9, 3.07]}], "Bader_charge_of_the_electrode's_nearer_half_e_per_nm2": -0.74, "outermost_non-metals'_mean_Bader_charges_e": {"N": -2.4}, "search": "PET-MAD relaxed 192 structures, and DFT tried 2. In J/m² over the chosen one they had 0.00, 0.27 in r²SCAN+rVV10, roughly, and 0.00, 0.20 on PET-MAD."}}, "r²SCAN+rVV10_structure": {"formula": "N64Al64Ta45", "cell_A": [[0.0, 5.371, 0.0], [-12.403, 0.0, 0.0], [3.972, -1.38, 32.081]], "only_these_atoms_are_printed": "those from 0.7 Å inside the outermost cations' planes to 3.7 Å outside", "atoms_x_y_z_A": "Ta -11.74 4.25 -2.82; Ta -0.71 1.91 -2.76; Ta -4.82 0.32 -2.67; Ta -10.41 1.26 -2.65; Ta -3.44 2.65 -2.63; Ta -9.05 3.75 -2.59; Ta -2.04 4.95 -2.59; Ta -6.25 3.37 -2.59; Ta -7.65 0.89 -2.58; N -1.52 1.02 -0.72; N -12.37 3.73 -0.67; N -3.05 3.71 -0.66; N -4.59 1.02 -0.59; N -10.78 1.06 -0.57; N -9.23 3.72 -0.52; N -7.68 1.00 -0.50; N -6.14 3.67 -0.50; Al -12.35 0.15 -0.07; Al -1.50 2.82 -0.05; Al -10.81 2.85 -0.03; Al -3.06 0.14 0.01; Al -9.25 0.14 0.02; Al -6.15 0.10 0.03; Al -4.60 2.80 0.03; Al -7.70 2.79 0.05; N -12.33 0.13 16.80; N -9.23 0.18 16.81; N -10.77 2.85 16.81; N -7.69 2.84 16.82; N -6.15 0.12 16.83; N -4.60 2.77 16.83; N -1.48 2.77 16.83; N -3.05 0.07 16.84; Al -10.77 1.06 17.44; Al -9.22 3.77 17.44; Al -12.33 3.70 17.44; Al -7.68 1.06 17.45; Al -1.48 0.96 17.45; Al -6.13 3.71 17.47; Al -4.59 0.98 17.48; Al -3.04 3.64 17.48; Ta -7.75 2.91 19.85; Ta -6.31 0.08 19.88; Ta -9.19 0.43 19.88; Ta -4.92 2.59 19.94; Ta -10.61 3.40 19.95; Ta -3.55 5.02 20.00; Ta -11.97 1.10 20.08; Ta -2.22 1.98 20.08; Ta -0.90 4.24 20.13"}}, "run_times": ["r²SCAN+rVV10 relaxation of the film's bulk crystal in VASP (4 atoms): 126 s on 32 vCPUs (AMD EPYC).", "r²SCAN+rVV10, PBEsol, LDA, RPBE, TASK band edges of the film's bulk crystal in VASP (4 atoms): 22 s on 32 vCPUs (AMD EPYC).", "HSE06 band edges of the film's bulk crystal in VASP (4 atoms): 49 s on 32 vCPUs (AMD EPYC).", "r²SCAN+rVV10 Berry phases and PBEsol optical permittivity of the film's bulk crystal in VASP (4 atoms): 206 s on 32 vCPUs (Intel Xeon).", "r²SCAN+rVV10 relaxation of an electrode's bulk crystal in VASP (2 atoms): 173 s on 16 vCPUs (AMD EPYC).", "search for an interface's structure with the learned potential PET-MAD, 2 runs (109 atoms): 348 to 371 s each on 32 vCPUs (Intel Xeon).", "first relaxation of a capacitor with the learned potential PET-MAD, 3 runs (141 to 173 atoms): 17 to 33 s each on 8 vCPUs (AMD EPYC, Intel Xeon).", "r²SCAN+rVV10 relaxation of a capacitor in VASP, with steps from PET-MAD, 3 runs (141 to 173 atoms): 1,324 to 5,368 s each on 32 vCPUs (AMD EPYC, Intel Xeon).", "r²SCAN+rVV10 single point of a capacitor in VASP, with Bader charges by critic2 (173 atoms): 743 s on 32 vCPUs (AMD EPYC).", "PBEsol, LDA, RPBE single points of a capacitor in VASP (173 atoms): 1,151 s on 32 vCPUs (AMD EPYC).", "PBEsol single point of a capacitor in VASP (173 atoms): 998 s on 32 vCPUs (AMD EPYC).", "r²SCAN+rVV10 single point of a capacitor with spin in VASP (173 atoms): 3,175 s on 32 vCPUs (Intel Xeon).", "TASK single point of a capacitor in VASP (173 atoms): 735 s on 32 vCPUs (AMD EPYC).", "r²SCAN+rVV10 band edges and Berry phase of a crystal that repeats the film's middle in VASP (4 atoms): 62 s on 32 vCPUs (AMD EPYC)."]}